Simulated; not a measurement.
{"material": "amorphous Hf₀.₇Ga₀.₃O₁.₈₅ on GaN", "family": "amorphous insulators on GaN and silicon carbide", "design": {"channel": "GaN", "host": "Hf", "guest": "Ga", "share": 0.3, "nitrogen": 0}, "what": "one periodic stack of amorphous Hf₀.₇Ga₀.₃O₁.₈₅ and GaN(0001), with two interfaces", "formula": "Ga132Hf28H18N120O83", "method": "Quenched from the melt with the learned potential PET-MAD, and partly relaxed in r²SCAN with the channel's inner planes held. The barriers use this stack's line-up, HSE06 edges for the channel, and dielectric-dependent PBE0 edges for the vibrating glass. The channel is two mirrored halves, whose backs are capped with hydrogen and face each other across a gap.", "check_against_measurements": {"summary": "Barriers for holes were compared with 18 photoemission values from three groups, mostly of simple oxides on GaN. A change of insulator within one group's values was 0.63 eV off, against 1.03 eV for predicting no change, but among the metal oxides alone it was hardly better than predicting no change. Barriers for electrons failed the same check (1.6 eV off, no better than no change), and oxynitrides, the interface's own dipole and the other properties are unchecked.", "properties": {"barrier for holes": {"bar": "missed, with an error in a change of 0.63 eV, where 0.5 was allowed and predicting no change gives 1.03", "least_change_taken_as_resolved": "0.65 eV"}}, "failed": {"barrier for electrons": "an error in a change of 1.63 eV, against a bar of 0.50 and 1.60 for predicting no change"}}, "known_limit": "Against 12 measured cases on GaN and SiC, ten of this method's conduction edges were within about 0.8 eV, as often high as low. MgO's was about 3 eV too low, and that of an oxide of Al and Ti 1.5 eV too high. So a change in the barrier for electrons between insulators was no better than predicting none.", "caveats": ["By our own rule, a cell is partly crystallised if its cations' strongest Bragg peak is over half a perfect crystal's. Glassy ones have 0.15 to 0.4 of it, and some lie between.", "The hybrid's gaps of these glasses can miss those of real films by about 2 eV either way. Silica's is 9.9 eV against a measured 8.9 (Afanas'ev and Stesmans, 2000), and MgO's barriers on GaN are 2.3 eV for holes and 0.1 for electrons, against a measured 1.2 and 2.8 (Supardan and colleagues, 2019)."], "against_photoemission": "This very pair wasn't compared. In the check's HfO₂ on GaN, the barrier for holes is 0.31 eV above the median of 2 series of measurements (whose values span 1.3 eV). This design may miss by another amount.", "quench_ps": 13.8, "partly_crystallised": false, "strongest_bragg_peak_of_the_cations": 0.16, "barriers_ev": {"electrons": 1.741, "holes": 1.073}, "r2scan_gap_at_one_k_point_ev": 2.425, "largest_force_left_ev_angstrom": 0.078, "structure_from_learned_potential": {"lattice_angstrom": [[9.567, 5.524, 0.0], [-9.567, 5.524, 0.0], [0.0, 0.0, 46.299]], "sites_fractional": [["Ga", 0.005, 0.5058, 0.6057], ["Ga", 0.1728, 0.8354, 0.6035], ["Ga", 0.9989, 0.9993, 0.6075], ["Ga", 0.162, 0.3326, 0.6076], ["Ga", 0.3364, 0.6642, 0.6087], ["Ga", 0.3359, 0.1646, 0.6044], ["Ga", 0.4991, 0.4969, 0.6044], ["Ga", 0.6667, 0.834, 0.6034], ["Ga", 0.5035, 0.9997, 0.6019], ["Ga", 0.6744, 0.3375, 0.6055], ["Ga", 0.8398, 0.6709, 0.6083], ["Ga", 0.8308, 0.1657, 0.6063], ["N", 0.1751, 0.669, 0.5917], ["N", 0.3368, 0.0015, 0.5902], ["N", 0.1675, 0.1674, 0.594], ["N", 0.3309, 0.4965, 0.5928], ["N", 0.4972, 0.8275, 0.5912], ["N", 0.5031, 0.3325, 0.5917], ["N", 0.6699, 0.6648, 0.5931], ["N", 0.8352, 0.0015, 0.5915], ["N", 0.6699, 0.17, 0.5912], ["N", 0.8387, 0.5067, 0.5925], ["N", 0.0033, 0.836, 0.5926], ["N", 0.9974, 0.3339, 0.5926], ["Ga", 0.1685, 0.6667, 0.5499], ["Ga", 0.3334, 0.0002, 0.5487], ["Ga", 0.1662, 0.1667, 0.5507], ["Ga", 0.3322, 0.4996, 0.5504], ["Ga", 0.4985, 0.831, 0.5494], ["Ga", 0.5007, 0.333, 0.5497], ["Ga", 0.6677, 0.6662, 0.5502], ["Ga", 0.8341, 0.0009, 0.5497], ["Ga", 0.6682, 0.1679, 0.5494], ["Ga", 0.8345, 0.5017, 0.5502], ["Ga", 0.9995, 0.8335, 0.5502], ["Ga", 0.9996, 0.3334, 0.5503], ["N", 0.0, 0.5, 0.5361], ["N", 0.1667, 0.8333, 0.5361], ["N", 0.0, 0.0, 0.5361], ["N", 0.1667, 0.3333, 0.5361], ["N", 0.3333, 0.6667, 0.5361], ["N", 0.3333, 0.1667, 0.5361], ["N", 0.5, 0.5, 0.5361], ["N", 0.6667, 0.8333, 0.5361], ["N", 0.5, 0.0, 0.5361], ["N", 0.6667, 0.3333, 0.5361], ["N", 0.8333, 0.6667, 0.5361], ["N", 0.8333, 0.1667, 0.5361], ["Ga", 0.0, 0.5, 0.4938], ["Ga", 0.1667, 0.8333, 0.4938], ["Ga", 0.0, 0.0, 0.4938], ["Ga", 0.1667, 0.3333, 0.4938], ["Ga", 0.3333, 0.6667, 0.4938], ["Ga", 0.3333, 0.1667, 0.4938], ["Ga", 0.5, 0.5, 0.4938], ["Ga", 0.6667, 0.8333, 0.4938], ["Ga", 0.5, 0.0, 0.4938], ["Ga", 0.6667, 0.3333, 0.4938], ["Ga", 0.8333, 0.6667, 0.4938], ["Ga", 0.8333, 0.1667, 0.4938], ["N", 0.1667, 0.6667, 0.48], ["N", 0.3333, 1.0, 0.48], ["N", 0.1667, 0.1667, 0.48], ["N", 0.3333, 0.5, 0.48], ["N", 0.5, 0.8333, 0.48], ["N", 0.5, 0.3333, 0.48], ["N", 0.6667, 0.6667, 0.48], ["N", 0.8333, 1.0, 0.48], ["N", 0.6667, 0.1667, 0.48], ["N", 0.8333, 0.5, 0.48], ["N", 0.0, 0.8333, 0.48], ["N", 1.0, 0.3333, 0.48], ["Ga", 0.1667, 0.6667, 0.4377], ["Ga", 0.3333, 1.0, 0.4377], ["Ga", 0.1667, 0.1667, 0.4377], ["Ga", 0.3333, 0.5, 0.4377], ["Ga", 0.5, 0.8333, 0.4377], ["Ga", 0.5, 0.3333, 0.4377], ["Ga", 0.6667, 0.6667, 0.4377], ["Ga", 0.8333, 1.0, 0.4377], ["Ga", 0.6667, 0.1667, 0.4377], ["Ga", 0.8333, 0.5, 0.4377], ["Ga", 0.0, 0.8333, 0.4377], ["Ga", 1.0, 0.3333, 0.4377], ["N", 0.0, 0.5, 0.4239], ["N", 0.1667, 0.8333, 0.4239], ["N", 0.0, 0.0, 0.4239], ["N", 0.1667, 0.3333, 0.4239], ["N", 0.3333, 0.6667, 0.4239], ["N", 0.3333, 0.1667, 0.4239], ["N", 0.5, 0.5, 0.4239], ["N", 0.6667, 0.8333, 0.4239], ["N", 0.5, 0.0, 0.4239], ["N", 0.6667, 0.3333, 0.4239], ["N", 0.8333, 0.6667, 0.4239], ["N", 0.8333, 0.1667, 0.4239], ["Ga", 0.0, 0.5, 0.3816], ["Ga", 0.1667, 0.8333, 0.3816], ["Ga", 0.0, 0.0, 0.3816], ["Ga", 0.1667, 0.3333, 0.3816], ["Ga", 0.3333, 0.6667, 0.3816], ["Ga", 0.3333, 0.1667, 0.3816], ["Ga", 0.5, 0.5, 0.3816], ["Ga", 0.6667, 0.8333, 0.3816], ["Ga", 0.5, 0.0, 0.3816], ["Ga", 0.6667, 0.3333, 0.3816], ["Ga", 0.8333, 0.6667, 0.3816], ["Ga", 0.8333, 0.1667, 0.3816], ["N", 0.1667, 0.6667, 0.3678], ["N", 0.3333, 1.0, 0.3678], ["N", 0.1667, 0.1667, 0.3678], ["N", 0.3333, 0.5, 0.3678], ["N", 0.5, 0.8333, 0.3678], ["N", 0.5, 0.3333, 0.3678], ["N", 0.6667, 0.6667, 0.3678], ["N", 0.8333, 1.0, 0.3678], ["N", 0.6667, 0.1667, 0.3678], ["N", 0.8333, 0.5, 0.3678], ["N", 0.0, 0.8333, 0.3678], ["N", 1.0, 0.3333, 0.3678], ["H", 0.3333, 1.0, 0.3458], ["H", 0.1667, 0.1667, 0.3458], ["H", 0.3333, 0.5, 0.3458], ["H", 0.5, 0.8333, 0.3458], ["H", 0.6667, 0.6667, 0.3458], ["H", 0.6667, 0.1667, 0.3458], ["H", 0.8333, 0.5, 0.3458], ["H", 0.0, 0.8333, 0.3458], ["H", 1.0, 0.3333, 0.3458], ["Ga", 0.9954, 0.4949, 0.0024], ["Ga", 0.1605, 0.8258, 0.0012], ["Ga", 0.9995, 0.9951, 0.9985], ["Ga", 0.1633, 0.3271, 0.0003], ["Ga", 0.3304, 0.6604, 0.0015], ["Ga", 0.3293, 0.1627, 0.9982], ["Ga", 0.4988, 0.4928, 0.9993], ["Ga", 0.665, 0.8311, 0.0033], ["Ga", 0.4901, 0.9888, 0.0004], ["Ga", 0.6615, 0.3239, 0.9978], ["Ga", 0.825, 0.6592, 0.9996], ["Ga", 0.8287, 0.1601, 0.0021], ["N", 0.1641, 0.6605, 0.015], ["N", 0.3269, 0.9957, 0.0131], ["N", 0.1655, 0.163, 0.014], ["N", 0.3317, 0.493, 0.0133], ["N", 0.495, 0.8283, 0.0153], ["N", 0.4981, 0.3274, 0.0128], ["N", 0.6611, 0.6598, 0.0144], ["N", 0.8349, 0.9975, 0.0143], ["N", 0.6591, 0.1578, 0.0136], ["N", 0.8251, 0.4903, 0.0138], ["N", 0.994, 0.8265, 0.0137], ["N", 0.997, 0.3281, 0.0143], ["Ga", 0.1665, 0.6662, 0.0567], ["Ga", 0.3326, 0.0001, 0.0557], ["Ga", 0.1668, 0.1659, 0.0557], ["Ga", 0.3336, 0.4989, 0.0558], ["Ga", 0.4992, 0.8331, 0.0568], ["Ga", 0.4999, 0.3326, 0.0553], ["Ga", 0.6662, 0.6651, 0.0563], ["Ga", 0.8347, 0.0002, 0.0564], ["Ga", 0.6654, 0.1661, 0.0559], ["Ga", 0.8314, 0.4983, 0.0559], ["Ga", 0.9988, 0.8327, 0.0557], ["Ga", 0.0004, 0.3329, 0.0564], ["N", 0.0, 0.5, 0.0699], ["N", 0.1667, 0.8333, 0.0699], ["N", 0.0, 0.0, 0.0699], ["N", 0.1667, 0.3333, 0.0699], ["N", 0.3333, 0.6667, 0.0699], ["N", 0.3333, 0.1667, 0.0699], ["N", 0.5, 0.5, 0.0699], ["N", 0.6667, 0.8333, 0.0699], ["N", 0.5, 0.0, 0.0699], ["N", 0.6667, 0.3333, 0.0699], ["N", 0.8333, 0.6667, 0.0699], ["N", 0.8333, 0.1667, 0.0699], ["Ga", 0.0, 0.5, 0.1122], ["Ga", 0.1667, 0.8333, 0.1122], ["Ga", 0.0, 0.0, 0.1122], ["Ga", 0.1667, 0.3333, 0.1122], ["Ga", 0.3333, 0.6667, 0.1122], ["Ga", 0.3333, 0.1667, 0.1122], ["Ga", 0.5, 0.5, 0.1122], ["Ga", 0.6667, 0.8333, 0.1122], ["Ga", 0.5, 0.0, 0.1122], ["Ga", 0.6667, 0.3333, 0.1122], ["Ga", 0.8333, 0.6667, 0.1122], ["Ga", 0.8333, 0.1667, 0.1122], ["N", 0.1667, 0.6667, 0.126], ["N", 0.3333, 1.0, 0.126], ["N", 0.1667, 0.1667, 0.126], ["N", 0.3333, 0.5, 0.126], ["N", 0.5, 0.8333, 0.126], ["N", 0.5, 0.3333, 0.126], ["N", 0.6667, 0.6667, 0.126], ["N", 0.8333, 1.0, 0.126], ["N", 0.6667, 0.1667, 0.126], ["N", 0.8333, 0.5, 0.126], ["N", 0.0, 0.8333, 0.126], ["N", 1.0, 0.3333, 0.126], ["Ga", 0.1667, 0.6667, 0.1683], ["Ga", 0.3333, 1.0, 0.1683], ["Ga", 0.1667, 0.1667, 0.1683], ["Ga", 0.3333, 0.5, 0.1683], ["Ga", 0.5, 0.8333, 0.1683], ["Ga", 0.5, 0.3333, 0.1683], ["Ga", 0.6667, 0.6667, 0.1683], ["Ga", 0.8333, 1.0, 0.1683], ["Ga", 0.6667, 0.1667, 0.1683], ["Ga", 0.8333, 0.5, 0.1683], ["Ga", 0.0, 0.8333, 0.1683], ["Ga", 1.0, 0.3333, 0.1683], ["N", 0.0, 0.5, 0.1821], ["N", 0.1667, 0.8333, 0.1821], ["N", 0.0, 0.0, 0.1821], ["N", 0.1667, 0.3333, 0.1821], ["N", 0.3333, 0.6667, 0.1821], ["N", 0.3333, 0.1667, 0.1821], ["N", 0.5, 0.5, 0.1821], ["N", 0.6667, 0.8333, 0.1821], ["N", 0.5, 0.0, 0.1821], ["N", 0.6667, 0.3333, 0.1821], ["N", 0.8333, 0.6667, 0.1821], ["N", 0.8333, 0.1667, 0.1821], ["Ga", 0.0, 0.5, 0.2244], ["Ga", 0.1667, 0.8333, 0.2244], ["Ga", 0.0, 0.0, 0.2244], ["Ga", 0.1667, 0.3333, 0.2244], ["Ga", 0.3333, 0.6667, 0.2244], ["Ga", 0.3333, 0.1667, 0.2244], ["Ga", 0.5, 0.5, 0.2244], ["Ga", 0.6667, 0.8333, 0.2244], ["Ga", 0.5, 0.0, 0.2244], ["Ga", 0.6667, 0.3333, 0.2244], ["Ga", 0.8333, 0.6667, 0.2244], ["Ga", 0.8333, 0.1667, 0.2244], ["N", 0.1667, 0.6667, 0.2382], ["N", 0.3333, 1.0, 0.2382], ["N", 0.1667, 0.1667, 0.2382], ["N", 0.3333, 0.5, 0.2382], ["N", 0.5, 0.8333, 0.2382], ["N", 0.5, 0.3333, 0.2382], ["N", 0.6667, 0.6667, 0.2382], ["N", 0.8333, 1.0, 0.2382], ["N", 0.6667, 0.1667, 0.2382], ["N", 0.8333, 0.5, 0.2382], ["N", 0.0, 0.8333, 0.2382], ["N", 1.0, 0.3333, 0.2382], ["H", 0.3333, 1.0, 0.2602], ["H", 0.1667, 0.1667, 0.2602], ["H", 0.3333, 0.5, 0.2602], ["H", 0.5, 0.8333, 0.2602], ["H", 0.6667, 0.6667, 0.2602], ["H", 0.6667, 0.1667, 0.2602], ["H", 0.8333, 0.5, 0.2602], ["H", 0.0, 0.8333, 0.2602], ["H", 1.0, 0.3333, 0.2602], ["O", 0.0638, 0.0118, 0.7088], ["O", 0.2251, 0.8729, 0.6974], ["Ga", 0.1493, 0.3833, 0.822], ["Ga", 0.7926, 0.8168, 0.6656], ["O", 0.8162, 0.1765, 0.9616], ["O", 0.8716, 0.7099, 0.6492], ["O", 0.4759, 0.7993, 0.9152], ["O", 0.6918, 0.1065, 0.9083], ["Hf", 0.4548, 0.5664, 0.6782], ["Ga", 0.7734, 0.6494, 0.9041], ["O", 0.2597, 0.5095, 0.7594], ["O", 0.9137, 0.392, 0.9058], ["O", 0.0068, 0.1656, 0.7596], ["O", 0.1175, 0.7182, 0.7555], ["O", 0.0847, 0.7212, 0.8545], ["Hf", 0.7866, 0.7803, 0.8327], ["O", 0.5114, 0.4975, 0.9577], ["O", 0.4774, 0.4646, 0.6446], ["Hf", 0.428, 0.786, 0.8351], ["O", 0.033, 0.016, 0.9602], ["Hf", 0.3037, 0.7925, 0.9339], ["O", 0.1611, 0.9903, 0.7855], ["Hf", 0.0318, 0.1522, 0.8681], ["O", 0.022, 0.2145, 0.9103], ["O", 0.1554, 0.7886, 0.9618], ["O", 0.3335, 0.6258, 0.6493], ["Hf", 0.3688, 0.9919, 0.6685], ["O", 0.0108, 0.1829, 0.8218], ["O", 0.8275, 0.0409, 0.865], ["O", 0.7931, 0.4646, 0.7936], ["O", 0.8334, 0.2597, 0.7982], ["O", 0.6128, 0.7961, 0.8514], ["O", 0.7975, 0.9339, 0.803], ["Hf", 0.1458, 0.3509, 0.733], ["O", 0.9712, 0.9973, 0.6472], ["Hf", 0.1387, 0.8633, 0.8186], ["O", 0.4748, 0.1685, 0.695], ["Hf", 0.7538, 0.6161, 0.773], ["Hf", 0.5181, 0.3203, 0.6649], ["O", 0.1005, 0.0492, 0.8949], ["Hf", 0.1579, 0.1667, 0.9339], ["O", 0.5186, 0.9538, 0.6925], ["Hf", 0.0087, 0.0361, 0.7905], ["O", 0.9987, 0.2152, 0.7025], ["O", 0.1158, 0.3247, 0.6474], ["O", 0.8495, 0.7464, 0.8699], ["Ga", 0.4569, 0.5107, 0.7938], ["O", 0.0359, 0.5496, 0.6442], ["Ga", 0.972, 0.1526, 0.6644], ["O", 0.6619, 0.8297, 0.9644], ["O", 0.5111, 0.195, 0.8978], ["O", 0.0806, 0.5766, 0.6946], ["Ga", 0.9031, 0.4375, 0.8184], ["O", 0.9347, 0.899, 0.7551], ["O", 0.3509, 0.6678, 0.9617], ["Ga", 0.6364, 0.1211, 0.9451], ["Ga", 0.3959, 0.0289, 0.8788], ["Ga", 0.1527, 0.498, 0.6667], ["O", 0.6846, 0.3583, 0.6449], ["Hf", 0.2486, 0.6664, 0.7753], ["O", 0.9802, 0.4092, 0.7426], ["Hf", 0.4933, 0.3292, 0.9299], ["O", 0.9134, 0.7463, 0.8037], ["O", 0.5348, 0.4357, 0.7668], ["O", 0.6056, 0.2157, 0.7463], ["O", 0.9889, 0.4922, 0.9619], ["O", 0.3334, 0.1895, 0.9584], ["Ga", 0.9815, 0.6481, 0.9474], ["Hf", 0.7289, 0.3049, 0.885], ["Hf", 0.0729, 0.8624, 0.881], ["O", 0.8046, 0.5122, 0.7414], ["O", 0.644, 0.6894, 0.6889], ["Hf", 0.6079, 0.852, 0.7732], ["O", 0.6421, 0.6079, 0.8115], ["Hf", 0.5286, 0.6812, 0.9421], ["O", 0.6569, 0.7171, 0.7586], ["O", 0.5823, 0.9619, 0.8079], ["O", 0.675, 0.4577, 0.9037], ["Hf", 0.1246, 0.9108, 0.7341], ["O", 0.259, 0.9081, 0.9052], ["O", 0.6533, 0.8292, 0.6429], ["O", 0.3629, 0.1532, 0.6445], ["O", 0.476, 0.9741, 0.9597], ["O", 0.1392, 0.3179, 0.96], ["O", 0.0156, 0.9561, 0.839], ["O", 0.8226, 0.6384, 0.9607], ["O", 0.2603, 0.9919, 0.8513], ["Hf", 0.7946, 0.3391, 0.7613], ["O", 0.3314, 0.3133, 0.9113], ["Hf", 0.9777, 0.3252, 0.9391], ["O", 0.2602, 0.4742, 0.6979], ["Hf", 0.5025, 0.0136, 0.732], ["O", 0.0915, 0.5055, 0.8075], ["O", 0.3393, 0.0505, 0.7414], ["Hf", 0.4428, 0.2795, 0.7355], ["O", 0.9643, 0.7106, 0.9118], ["O", 0.5113, 0.9904, 0.6412], ["O", 0.1964, 0.854, 0.6433], ["O", 0.4238, 0.8312, 0.7545], ["O", 0.2804, 0.8036, 0.8092], ["Ga", 0.9931, 0.5836, 0.7284], ["Hf", 0.7653, 0.0983, 0.8249], ["O", 0.0937, 0.3627, 0.8615], ["Hf", 0.905, 0.025, 0.7255], ["O", 0.7935, 0.9663, 0.6881], ["Hf", 0.0472, 0.7157, 0.6714], ["O", 0.9717, 0.7316, 0.7101], ["O", 0.6945, 0.0119, 0.7449], ["O", 0.67, 0.7401, 0.9091], ["O", 0.3053, 0.3817, 0.8129], ["O", 0.1652, 0.6195, 0.9135], ["O", 0.695, 0.192, 0.8503], ["O", 0.2819, 0.6323, 0.8566], ["O", 0.4833, 0.4103, 0.7002], ["O", 0.4893, 0.9342, 0.8674], ["Ga", 0.6549, 0.9804, 0.6635], ["O", 0.627, 0.2792, 0.9575], ["Hf", 0.0915, 0.5493, 0.8742], ["Hf", 0.64, 0.9086, 0.8888], ["O", 0.8839, 0.4557, 0.8564], ["O", 0.8116, 0.1428, 0.6466], ["O", 0.2655, 0.2665, 0.7397], ["O", 0.4389, 0.6801, 0.798]]}, "structure_after_r2scan": {"lattice_angstrom": [[9.567, 5.524, 0.0], [-9.567, 5.524, 0.0], [0.0, 0.0, 46.299]], "sites_fractional": [["Ga", 0.0033, 0.5059, 0.6059], ["Ga", 0.172, 0.8358, 0.6032], ["Ga", 0.998, 0.0007, 0.608], ["Ga", 0.1613, 0.3338, 0.6079], ["Ga", 0.3354, 0.6647, 0.6086], ["Ga", 0.3357, 0.1658, 0.6049], ["Ga", 0.4974, 0.4967, 0.6049], ["Ga", 0.666, 0.8347, 0.6035], ["Ga", 0.5029, 0.9999, 0.6016], ["Ga", 0.673, 0.3385, 0.6055], ["Ga", 0.8382, 0.6716, 0.608], ["Ga", 0.8297, 0.1659, 0.6066], ["N", 0.1738, 0.669, 0.5917], ["N", 0.3363, 0.0027, 0.5902], ["N", 0.1671, 0.1684, 0.5941], ["N", 0.3301, 0.497, 0.5928], ["N", 0.4965, 0.8276, 0.5909], ["N", 0.5019, 0.3332, 0.5916], ["N", 0.6681, 0.6648, 0.5931], ["N", 0.8346, 0.0023, 0.5915], ["N", 0.6694, 0.1711, 0.5913], ["N", 0.838, 0.5075, 0.5924], ["N", 0.0026, 0.8373, 0.5926], ["N", 0.9964, 0.3343, 0.5927], ["Ga", 0.1684, 0.6666, 0.55], ["Ga", 0.3335, 0.0006, 0.5488], ["Ga", 0.1662, 0.1671, 0.5509], ["Ga", 0.3321, 0.4997, 0.5505], ["Ga", 0.4984, 0.831, 0.5494], ["Ga", 0.5004, 0.3332, 0.5498], ["Ga", 0.6675, 0.666, 0.5503], ["Ga", 0.8342, 0.0011, 0.5499], ["Ga", 0.6683, 0.1682, 0.5495], ["Ga", 0.8344, 0.5017, 0.5502], ["Ga", 0.9996, 0.834, 0.5503], ["Ga", 0.9993, 0.3334, 0.5505], ["N", 0.0, 0.5, 0.5361], ["N", 0.1667, 0.8333, 0.5361], ["N", 0.0, 0.0, 0.5361], ["N", 0.1667, 0.3333, 0.5361], ["N", 0.3333, 0.6667, 0.5361], ["N", 0.3333, 0.1667, 0.5361], ["N", 0.5, 0.5, 0.5361], ["N", 0.6667, 0.8333, 0.5361], ["N", 0.5, 0.0, 0.5361], ["N", 0.6667, 0.3333, 0.5361], ["N", 0.8333, 0.6667, 0.5361], ["N", 0.8333, 0.1667, 0.5361], ["Ga", 0.0, 0.5, 0.4938], ["Ga", 0.1667, 0.8333, 0.4938], ["Ga", 0.0, 0.0, 0.4938], ["Ga", 0.1667, 0.3333, 0.4938], ["Ga", 0.3333, 0.6667, 0.4938], ["Ga", 0.3333, 0.1667, 0.4938], ["Ga", 0.5, 0.5, 0.4938], ["Ga", 0.6667, 0.8333, 0.4938], ["Ga", 0.5, 0.0, 0.4938], ["Ga", 0.6667, 0.3333, 0.4938], ["Ga", 0.8333, 0.6667, 0.4938], ["Ga", 0.8333, 0.1667, 0.4938], ["N", 0.1667, 0.6667, 0.48], ["N", 0.3333, 1.0, 0.48], ["N", 0.1667, 0.1667, 0.48], ["N", 0.3333, 0.5, 0.48], ["N", 0.5, 0.8333, 0.48], ["N", 0.5, 0.3333, 0.48], ["N", 0.6667, 0.6667, 0.48], ["N", 0.8333, 1.0, 0.48], ["N", 0.6667, 0.1667, 0.48], ["N", 0.8333, 0.5, 0.48], ["N", 0.0, 0.8333, 0.48], ["N", 1.0, 0.3333, 0.48], ["Ga", 0.1667, 0.6667, 0.4377], ["Ga", 0.3333, 1.0, 0.4377], ["Ga", 0.1667, 0.1667, 0.4377], ["Ga", 0.3333, 0.5, 0.4377], ["Ga", 0.5, 0.8333, 0.4377], ["Ga", 0.5, 0.3333, 0.4377], ["Ga", 0.6667, 0.6667, 0.4377], ["Ga", 0.8333, 1.0, 0.4377], ["Ga", 0.6667, 0.1667, 0.4377], ["Ga", 0.8333, 0.5, 0.4377], ["Ga", 0.0, 0.8333, 0.4377], ["Ga", 1.0, 0.3333, 0.4377], ["N", 0.0, 0.5, 0.4239], ["N", 0.1667, 0.8333, 0.4239], ["N", 0.0, 0.0, 0.4239], ["N", 0.1667, 0.3333, 0.4239], ["N", 0.3333, 0.6667, 0.4239], ["N", 0.3333, 0.1667, 0.4239], ["N", 0.5, 0.5, 0.4239], ["N", 0.6667, 0.8333, 0.4239], ["N", 0.5, 0.0, 0.4239], ["N", 0.6667, 0.3333, 0.4239], ["N", 0.8333, 0.6667, 0.4239], ["N", 0.8333, 0.1667, 0.4239], ["Ga", 0.0, 0.5, 0.3816], ["Ga", 0.1667, 0.8333, 0.3816], ["Ga", 0.0, 0.0, 0.3816], ["Ga", 0.1667, 0.3333, 0.3816], ["Ga", 0.3333, 0.6667, 0.3816], ["Ga", 0.3333, 0.1667, 0.3816], ["Ga", 0.5, 0.5, 0.3816], ["Ga", 0.6667, 0.8333, 0.3816], ["Ga", 0.5, 0.0, 0.3816], ["Ga", 0.6667, 0.3333, 0.3816], ["Ga", 0.8333, 0.6667, 0.3816], ["Ga", 0.8333, 0.1667, 0.3816], ["N", 0.1667, 0.6667, 0.3678], ["N", 0.3333, 1.0, 0.3678], ["N", 0.1667, 0.1667, 0.3678], ["N", 0.3333, 0.5, 0.3678], ["N", 0.5, 0.8333, 0.3678], ["N", 0.5, 0.3333, 0.3678], ["N", 0.6667, 0.6667, 0.3678], ["N", 0.8333, 1.0, 0.3678], ["N", 0.6667, 0.1667, 0.3678], ["N", 0.8333, 0.5, 0.3678], ["N", 0.0, 0.8333, 0.3678], ["N", 1.0, 0.3333, 0.3678], ["H", 0.3333, 1.0, 0.3458], ["H", 0.1667, 0.1667, 0.3458], ["H", 0.3333, 0.5, 0.3458], ["H", 0.5, 0.8333, 0.3458], ["H", 0.6667, 0.6667, 0.3458], ["H", 0.6667, 0.1667, 0.3458], ["H", 0.8333, 0.5, 0.3458], ["H", 0.0, 0.8333, 0.3458], ["H", 1.0, 0.3333, 0.3458], ["Ga", 0.9985, 0.4994, 0.0023], ["Ga", 0.1634, 0.8309, 0.0014], ["Ga", 0.0028, 0.0004, 0.9979], ["Ga", 0.1651, 0.3319, 0.0001], ["Ga", 0.3332, 0.6657, 0.0011], ["Ga", 0.3323, 0.1686, 0.9981], ["Ga", 0.5021, 0.4997, 0.9993], ["Ga", 0.6681, 0.836, 0.0034], ["Ga", 0.4935, 0.9945, 0.0007], ["Ga", 0.6645, 0.3298, 0.9984], ["Ga", 0.829, 0.6643, 0.9995], ["Ga", 0.8312, 0.1648, 0.0023], ["N", 0.1669, 0.6651, 0.0149], ["N", 0.3298, 0.001, 0.0132], ["N", 0.1681, 0.168, 0.0137], ["N", 0.3339, 0.4979, 0.0131], ["N", 0.4977, 0.833, 0.0154], ["N", 0.5007, 0.3333, 0.0129], ["N", 0.665, 0.6651, 0.0144], ["N", 0.8383, 0.0023, 0.0142], ["N", 0.6618, 0.163, 0.0138], ["N", 0.8287, 0.4953, 0.0139], ["N", 0.9971, 0.832, 0.0136], ["N", 0.9993, 0.3324, 0.0145], ["Ga", 0.167, 0.6667, 0.0566], ["Ga", 0.3328, 0.0009, 0.0557], ["Ga", 0.167, 0.1666, 0.0555], ["Ga", 0.3337, 0.4994, 0.0557], ["Ga", 0.4994, 0.8336, 0.0568], ["Ga", 0.5001, 0.3332, 0.0553], ["Ga", 0.6665, 0.6656, 0.0562], ["Ga", 0.8353, 0.0007, 0.0563], ["Ga", 0.6656, 0.1666, 0.056], ["Ga", 0.8319, 0.4991, 0.0559], ["Ga", 0.9991, 0.8335, 0.0556], ["Ga", 0.0005, 0.3334, 0.0565], ["N", 0.0, 0.5, 0.0699], ["N", 0.1667, 0.8333, 0.0699], ["N", 0.0, 0.0, 0.0699], ["N", 0.1667, 0.3333, 0.0699], ["N", 0.3333, 0.6667, 0.0699], ["N", 0.3333, 0.1667, 0.0699], ["N", 0.5, 0.5, 0.0699], ["N", 0.6667, 0.8333, 0.0699], ["N", 0.5, 0.0, 0.0699], ["N", 0.6667, 0.3333, 0.0699], ["N", 0.8333, 0.6667, 0.0699], ["N", 0.8333, 0.1667, 0.0699], ["Ga", 0.0, 0.5, 0.1122], ["Ga", 0.1667, 0.8333, 0.1122], ["Ga", 0.0, 0.0, 0.1122], ["Ga", 0.1667, 0.3333, 0.1122], ["Ga", 0.3333, 0.6667, 0.1122], ["Ga", 0.3333, 0.1667, 0.1122], ["Ga", 0.5, 0.5, 0.1122], ["Ga", 0.6667, 0.8333, 0.1122], ["Ga", 0.5, 0.0, 0.1122], ["Ga", 0.6667, 0.3333, 0.1122], ["Ga", 0.8333, 0.6667, 0.1122], ["Ga", 0.8333, 0.1667, 0.1122], ["N", 0.1667, 0.6667, 0.126], ["N", 0.3333, 1.0, 0.126], ["N", 0.1667, 0.1667, 0.126], ["N", 0.3333, 0.5, 0.126], ["N", 0.5, 0.8333, 0.126], ["N", 0.5, 0.3333, 0.126], ["N", 0.6667, 0.6667, 0.126], ["N", 0.8333, 1.0, 0.126], ["N", 0.6667, 0.1667, 0.126], ["N", 0.8333, 0.5, 0.126], ["N", 0.0, 0.8333, 0.126], ["N", 1.0, 0.3333, 0.126], ["Ga", 0.1667, 0.6667, 0.1683], ["Ga", 0.3333, 1.0, 0.1683], ["Ga", 0.1667, 0.1667, 0.1683], ["Ga", 0.3333, 0.5, 0.1683], ["Ga", 0.5, 0.8333, 0.1683], ["Ga", 0.5, 0.3333, 0.1683], ["Ga", 0.6667, 0.6667, 0.1683], ["Ga", 0.8333, 1.0, 0.1683], ["Ga", 0.6667, 0.1667, 0.1683], ["Ga", 0.8333, 0.5, 0.1683], ["Ga", 0.0, 0.8333, 0.1683], ["Ga", 1.0, 0.3333, 0.1683], ["N", 0.0, 0.5, 0.1821], ["N", 0.1667, 0.8333, 0.1821], ["N", 0.0, 0.0, 0.1821], ["N", 0.1667, 0.3333, 0.1821], ["N", 0.3333, 0.6667, 0.1821], ["N", 0.3333, 0.1667, 0.1821], ["N", 0.5, 0.5, 0.1821], ["N", 0.6667, 0.8333, 0.1821], ["N", 0.5, 0.0, 0.1821], ["N", 0.6667, 0.3333, 0.1821], ["N", 0.8333, 0.6667, 0.1821], ["N", 0.8333, 0.1667, 0.1821], ["Ga", 0.0, 0.5, 0.2244], ["Ga", 0.1667, 0.8333, 0.2244], ["Ga", 0.0, 0.0, 0.2244], ["Ga", 0.1667, 0.3333, 0.2244], ["Ga", 0.3333, 0.6667, 0.2244], ["Ga", 0.3333, 0.1667, 0.2244], ["Ga", 0.5, 0.5, 0.2244], ["Ga", 0.6667, 0.8333, 0.2244], ["Ga", 0.5, 0.0, 0.2244], ["Ga", 0.6667, 0.3333, 0.2244], ["Ga", 0.8333, 0.6667, 0.2244], ["Ga", 0.8333, 0.1667, 0.2244], ["N", 0.1667, 0.6667, 0.2382], ["N", 0.3333, 1.0, 0.2382], ["N", 0.1667, 0.1667, 0.2382], ["N", 0.3333, 0.5, 0.2382], ["N", 0.5, 0.8333, 0.2382], ["N", 0.5, 0.3333, 0.2382], ["N", 0.6667, 0.6667, 0.2382], ["N", 0.8333, 1.0, 0.2382], ["N", 0.6667, 0.1667, 0.2382], ["N", 0.8333, 0.5, 0.2382], ["N", 0.0, 0.8333, 0.2382], ["N", 1.0, 0.3333, 0.2382], ["H", 0.3333, 1.0, 0.2602], ["H", 0.1667, 0.1667, 0.2602], ["H", 0.3333, 0.5, 0.2602], ["H", 0.5, 0.8333, 0.2602], ["H", 0.6667, 0.6667, 0.2602], ["H", 0.6667, 0.1667, 0.2602], ["H", 0.8333, 0.5, 0.2602], ["H", 0.0, 0.8333, 0.2602], ["H", 1.0, 0.3333, 0.2602], ["O", 0.0682, 0.0334, 0.7105], ["O", 0.23, 0.8879, 0.6978], ["Ga", 0.1553, 0.411, 0.822], ["Ga", 0.79, 0.8154, 0.6661], ["O", 0.8185, 0.1839, 0.9622], ["O", 0.8711, 0.713, 0.6485], ["O", 0.4831, 0.817, 0.9154], ["O", 0.7026, 0.1255, 0.9091], ["Hf", 0.4485, 0.5635, 0.6783], ["Ga", 0.7828, 0.6715, 0.9043], ["O", 0.2385, 0.5327, 0.7574], ["O", 0.9209, 0.4103, 0.9063], ["O", 0.9983, 0.1722, 0.7594], ["O", 0.1143, 0.7386, 0.7552], ["O", 0.0927, 0.7473, 0.8544], ["Hf", 0.7943, 0.8192, 0.835], ["O", 0.5178, 0.5124, 0.9579], ["O", 0.4734, 0.4619, 0.6449], ["Hf", 0.432, 0.8094, 0.8352], ["O", 0.037, 0.0263, 0.9596], ["Hf", 0.311, 0.808, 0.9343], ["O", 0.1701, 0.0173, 0.7853], ["Hf", 0.0381, 0.1694, 0.867], ["O", 0.0267, 0.2277, 0.9096], ["O", 0.1601, 0.7977, 0.962], ["O", 0.3321, 0.6267, 0.6489], ["Hf", 0.3729, 0.9932, 0.6679], ["O", 0.015, 0.2104, 0.8202], ["O", 0.8325, 0.0514, 0.8632], ["O", 0.8109, 0.5179, 0.7944], ["O", 0.8286, 0.2954, 0.7991], ["O", 0.6114, 0.8126, 0.852], ["O", 0.7994, 0.9601, 0.8027], ["Hf", 0.1322, 0.3631, 0.7336], ["O", 0.9731, 0.0024, 0.6475], ["Hf", 0.1523, 0.898, 0.8197], ["O", 0.4906, 0.1678, 0.6937], ["Hf", 0.782, 0.6766, 0.7727], ["Hf", 0.5188, 0.3201, 0.6661], ["O", 0.1067, 0.067, 0.8947], ["Hf", 0.1633, 0.1799, 0.9337], ["O", 0.5191, 0.9529, 0.6926], ["Hf", 0.0102, 0.0511, 0.7912], ["O", 0.9882, 0.2215, 0.7026], ["O", 0.1154, 0.3287, 0.6474], ["O", 0.8636, 0.778, 0.8711], ["Ga", 0.4735, 0.5424, 0.7959], ["O", 0.0333, 0.5508, 0.6444], ["Ga", 0.9732, 0.1579, 0.6647], ["O", 0.6659, 0.8395, 0.9646], ["O", 0.5212, 0.2146, 0.899], ["O", 0.0841, 0.59, 0.6951], ["Ga", 0.9115, 0.4757, 0.8186], ["O", 0.9312, 0.8983, 0.7554], ["O", 0.3561, 0.6791, 0.9614], ["Ga", 0.6408, 0.1347, 0.9456], ["Ga", 0.4049, 0.0517, 0.8798], ["Ga", 0.1504, 0.5027, 0.6671], ["O", 0.683, 0.3632, 0.6446], ["Hf", 0.2528, 0.6968, 0.7749], ["O", 0.9604, 0.421, 0.7417], ["Hf", 0.4997, 0.3459, 0.9306], ["O", 0.93, 0.7971, 0.8055], ["O", 0.5355, 0.4604, 0.7685], ["O", 0.6042, 0.2434, 0.7468], ["O", 0.9966, 0.4995, 0.962], ["O", 0.3384, 0.2009, 0.9584], ["Ga", 0.9888, 0.6537, 0.9469], ["Hf", 0.7387, 0.3302, 0.8856], ["Hf", 0.084, 0.881, 0.8831], ["O", 0.8076, 0.5511, 0.7422], ["O", 0.6391, 0.6847, 0.688], ["Hf", 0.606, 0.8799, 0.7731], ["O", 0.6592, 0.6514, 0.8112], ["Hf", 0.5343, 0.6952, 0.9416], ["O", 0.6574, 0.7479, 0.758], ["O", 0.5882, 0.989, 0.8086], ["O", 0.681, 0.4793, 0.9041], ["Hf", 0.1337, 0.9302, 0.7334], ["O", 0.2695, 0.9292, 0.9064], ["O", 0.6562, 0.8328, 0.6428], ["O", 0.3655, 0.1559, 0.6448], ["O", 0.4809, 0.9865, 0.9601], ["O", 0.1397, 0.3261, 0.9599], ["O", 0.0289, 0.997, 0.8392], ["O", 0.8311, 0.6464, 0.9606], ["O", 0.2699, 0.0201, 0.8528], ["Hf", 0.7876, 0.3767, 0.7626], ["O", 0.3382, 0.3293, 0.9118], ["Hf", 0.9772, 0.3297, 0.9387], ["O", 0.2528, 0.4753, 0.6979], ["Hf", 0.5107, 0.043, 0.73], ["O", 0.0975, 0.5345, 0.8083], ["O", 0.342, 0.0773, 0.7404], ["Hf", 0.4377, 0.3037, 0.7393], ["O", 0.9721, 0.7229, 0.912], ["O", 0.5127, 0.9888, 0.6406], ["O", 0.1995, 0.8559, 0.6427], ["O", 0.4239, 0.861, 0.7542], ["O", 0.287, 0.8325, 0.8097], ["Ga", 0.9913, 0.6021, 0.728], ["Hf", 0.7747, 0.1295, 0.8239], ["O", 0.0953, 0.3821, 0.8614], ["Hf", 0.9, 0.0318, 0.7261], ["O", 0.7917, 0.964, 0.6886], ["Hf", 0.0486, 0.7233, 0.6706], ["O", 0.9749, 0.7497, 0.7079], ["O", 0.694, 0.0353, 0.744], ["O", 0.6774, 0.7598, 0.909], ["O", 0.3163, 0.4173, 0.8143], ["O", 0.1712, 0.6393, 0.9132], ["O", 0.7054, 0.2106, 0.8523], ["O", 0.2859, 0.6542, 0.8563], ["O", 0.4735, 0.4068, 0.7009], ["O", 0.4938, 0.955, 0.868], ["Ga", 0.6546, 0.9807, 0.664], ["O", 0.6331, 0.2925, 0.958], ["Hf", 0.0968, 0.5696, 0.8741], ["Hf", 0.6453, 0.9301, 0.8889], ["O", 0.8882, 0.4812, 0.857], ["O", 0.8107, 0.1433, 0.6468], ["O", 0.2622, 0.2949, 0.7432], ["O", 0.4396, 0.7047, 0.7973]]}, "definitions": "The barrier for holes is the channel's valence edge less the insulator's, and that for electrons is the insulator's conduction edge less the channel's. By our own rule, the glass's valence edge passes over one filled level for every 20 anions, which in oxides usually puts it 0.2 to 0.7 eV under the highest, and with nitrogen can put it further. Its conduction edge passes over up to as many empty levels that are spread over fewer than ten atoms.", "run_times": ["r²SCAN and HSE06 on the channel's crystal (4 atoms): 11 s on 16 vCPUs (Intel Xeon).", "melt, quench and vibrations of the glass with PET-MAD, 6 runs (114 atoms): 1,248 to 3,515 s each on 4 vCPUs (AMD EPYC, Intel Xeon).", "r²SCAN relaxation of the glass in the DFT code, 6 runs (114 atoms): 141 to 385 s each on 16 vCPUs (AMD EPYC).", "levels of the glass in the DFT code, once with HSE06 and twice with dielectric-dependent PBE0, 6 runs (114 atoms): 635 to 1,113 s each on 16 vCPUs (AMD EPYC, Intel Xeon).", "melt and quench of the insulator on the channel with PET-MAD, 10 runs (291 atoms): 1,010 to 2,972 s each on 16 vCPUs (AMD EPYC, Intel Xeon).", "r²SCAN relaxation of the stack in the DFT code, 10 runs (381 atoms): 409 to 801 s each on 16 vCPUs (AMD EPYC, Intel Xeon)."]}